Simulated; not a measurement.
{"formula": "YbB2O4Cl", "space_group": "P-1", "property": "Bader charges", "method": {"name": "r²SCAN, with Bader's analysis of the density", "program": "our DFT code", "known_error": "In our tests on over 100 crystals, our DFT code's and VASP's mean charges of an element differed by 0.01 e in the median, and by about 0.3 e at most, in perchlorates, where our DFT code's match a calculation with all the electrons."}, "notes": ["Sites are numbered by element in the order of the structure's list, and are given only where an element's atoms differ by 0.05 e or more.", "A Bader charge is not an oxidation state: in a salt it's usually smaller, and in an alloy it also counts how the atoms share the space.", "Our own script averages the atoms' charges, and gives any maximum of the density on a bond between two like atoms of a non-metal or metalloid to those atoms.", "The values leave out spin–orbit coupling.", "The remaining notes are on the crystal's structure and ground state.", "r²SCAN binds trivalent Yb too weakly, by about 0.6 eV for each Yb atom beyond its usual error, and divalent YbCl₂ by 0.4, in our tests against measurement. It also puts Yb's filled 4f levels too high, which narrows the gap of a compound of divalent Yb or closes it.", "Beside the open 4f shell of trivalent Ce, Eu or Yb, the gap in r²SCAN usually opens at the 4f levels, and was 4 to 8 times too narrow in our tests on five oxides.", "r²SCAN can choose the wrong magnetic order, or give one to a crystal that really has none."], "caution": "The crystal's structure or ground state is in some doubt; see the notes after the results.", "structure": {"cell": {"a": 4.226, "b": 6.25, "c": 7.928, "alpha": 83.53, "beta": 86.89, "gamma": 76.43}, "sites": [["Yb", "2i", 0.0809, 0.0687, 0.2139], ["B", "2i", 0.189, 0.346, 0.851], ["B", "2i", 0.3865, 0.44, 0.1984], ["O", "2i", 0.0523, 0.4619, 0.1821], ["O", "2i", 0.1329, 0.1567, 0.9291], ["O", "2i", 0.4433, 0.7692, 0.7858], ["O", "2i", 0.5065, 0.3658, 0.8173], ["Cl", "2i", 0.0902, 0.2138, 0.5383]], "relaxed_in": "r²SCAN", "starting_structure": "a guess, made by putting other elements into another crystal's structure, and relaxing or resizing it with learned potentials"}, "values": {"mean_charges_e": {"Yb": 2.22, "B": 2.43, "O": -1.6, "Cl": -0.7}, "charges_of_unlike_sites_e": {"O1": -1.64, "O2": -1.56, "O3": -1.54, "O4": -1.65}, "mean_basin_volumes_Å3": {"Yb": 13.2, "B": 1.5, "O": 14.1, "Cl": 28.4}}, "ground_state": {"method": "r²SCAN", "program": "our DFT code", "energy_above_hull_meV_per_atom": 38, "magnetic_order": "ferromagnetic", "kind_of_order_is_decided_in_this_method": false}, "notes_on_the_results": {"notes": ["The remaining notes are on the crystal's structure and ground state.", "The magnetic order is undecided, since the lowest states are too close to rank with confidence."]}, "run_times": {"this_property": ["Our DFT code, r²SCAN single point with Bader charges (16 atoms, 216 k-points, spin-polarised): 4.8 min on 16 vCPUs (Intel Xeon)."]}}